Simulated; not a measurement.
{"formula": "C17H20AlNS", "space_group": "P-1", "property": "band gap", "method": {"name": "HSE06, without phonons or spin–orbit coupling, but for the values that name the coupling", "program": "dft", "known_error": ""}, "notes": ["Coordinates of k are in the reciprocal axes of the conventional cell."], "values": {"band_gap_eV": 3.53, "gap_type": "indirect, but nearly direct", "valence_top_at": "zone-boundary point k = (0, 0, 0.5)", "conduction_bottom_at": "zone-boundary point k = (0.5, 0, 0.5)", "least_direct_gap_eV": 3.56, "least_direct_gap_at": "zone-boundary point k = (0, 0, 0.5)", "band_gap_with_spin_orbit_eV": 3.53}, "structure": {"cell": {"a": 8.34, "b": 10.114, "c": 11.045, "alpha": 61.97, "beta": 72.32, "gamma": 72.11}, "sites": [["N", "2i", 0.0055, 0.152, 0.2456], ["H", "2i", 0.0429, 0.2799, 0.8705], ["H", "2i", 0.0589, 0.7512, 0.5484], ["H", "2i", 0.152, 0.4537, 0.2691], ["H", "2i", 0.1663, 0.5531, 0.458], ["H", "2i", 0.1294, 0.4855, 0.1037], ["H", "2i", 0.1823, 0.0861, 0.5141], ["H", "2i", 0.2202, 0.695, 0.2015], ["H", "2i", 0.2536, 0.8916, 0.2612], ["H", "2i", 0.2809, 0.0565, 0.8851], ["H", "2i", 0.2611, 0.9351, 0.462], ["H", "2i", 0.2918, 0.2674, 0.5239], ["H", "2i", 0.3352, 0.4445, 0.1391], ["H", "2i", 0.3576, 0.48, 0.8714], ["H", "2i", 0.3095, 0.1705, 1.0078], ["H", "2i", 0.4011, 0.0437, 0.4458], ["H", "2i", 0.4506, 0.0233, 0.1112], ["H", "2i", 0.4693, 0.2858, 0.7767], ["H", "2i", 0.4903, 0.3261, 0.4565], ["H", "2i", 0.454, 0.1793, 0.6256], ["H", "2i", 0.4843, 0.212, 0.0306], ["Al", "2i", 0.2331, 0.1931, 0.2424], ["C", "2i", 0.0064, 0.0307, 0.2183], ["C", "2i", 0.0313, 0.192, 0.8456], ["C", "2i", 0.1184, 0.7938, 0.1957], ["C", "2i", 0.1444, 0.7527, 0.7618], ["C", "2i", 0.1452, 0.9584, 0.8198], ["C", "2i", 0.1466, 0.6479, 0.5998], ["C", "2i", 0.1386, 0.9036, 0.2281], ["C", "2i", 0.1648, 0.0682, 0.8535], ["C", "2i", 0.1995, 0.6292, 0.7168], ["C", "2i", 0.209, 0.5371, 0.5483], ["C", "2i", 0.2073, 0.4152, 0.185], ["C", "2i", 0.2726, 0.0515, 0.4337], ["C", "2i", 0.3174, 0.4976, 0.7793], ["C", "2i", 0.3268, 0.4054, 0.6099], ["C", "2i", 0.3799, 0.3881, 0.7258], ["C", "2i", 0.394, 0.2878, 0.5518], ["C", "2i", 0.385, 0.1422, 0.0854], ["S", "2i", 0.2905, 0.7973, 0.8126]], "relaxed_in": "r²SCAN+rVV10", "starting_structure": "a measured one from the Crystallography Open Database"}, "ground_state": {"method": "r²SCAN+rVV10", "program": "dft", "energy_above_hull_meV_per_atom": 188, "band_gap_eV": 2.83, "magnetic_order": "none"}, "notes_on_the_results": {"notes": ["Spin–orbit coupling doesn't change the gap in r²SCAN on this structure, and so is taken not to change HSE06's.", "The remaining notes are on the crystal's structure and ground state.", "Its volume ends 6% smaller than in the measured structure from which it began. The calculation leaves out thermal and zero-point expansion."]}, "run_times": {"this_property": ["HSE06 single point with band energies (80 atoms, 12 k-points, bands at 8 k-points): 35 s on 32 vCPUs (AMD EPYC).", "r²SCAN single point, 2 runs (80 atoms): 7 s (12 k-points) and 44 s (64 k-points) on 16 vCPUs.", "r²SCAN single point with band energies, 2 runs (80 atoms, 12 k-points): 18 s (bands at 82 k-points) and 18 s (bands at 51 k-points) on 16 vCPUs (AMD EPYC).", "r²SCAN+SOC single point with band energies (80 atoms, 12 k-points, with a search for the band edges over many further k-points): 72 s on 16 vCPUs (Intel Xeon).", "Together these used 61 vCPU-minutes.", "Of these, the runs added for a study of the band edges with spin–orbit coupling (methods run: r²SCAN, r²SCAN+SOC) used 42 vCPU-minutes.", "A calculation may also rest on runs that weren't added for it."]}}